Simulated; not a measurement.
{"material": "amorphous Hf₂Si₂O₅N₂", "defect": "Ru in place of Hf", "method": "These results are calculated by density functional theory, in the hybrid HSE06 unless a key names another functional. The film is modelled by 6 periodic cells, with no surface, which were chosen from 12 for a low energy, a wide gap and few dangling bonds. First the learned potential PET-MAD-S 1.6 quenched them from the melt at about 70 K/ps, with springs to keep hot anions from pairing. r²SCAN then aged each by keeping whichever of over 100 local disturbances lowered it, and r²SCAN+rVV10 relaxed it to zero stress. Plain r²SCAN then relaxed its atoms once more. Each site is a random Hf atom of a cell. The film only relaxes about the defect, and isn't melted or annealed with it, so an impurity that was there during growth may be bonded otherwise. Our plane-wave PAW DFT code relaxed each charge at fixed volume and spin, first in r²SCAN (500 eV) from distorted starts and from the neighbouring charges' structures, and then in HSE06 (450 eV) from the best of those, at Γ. Spin–orbit coupling and zero-point motion are left out. Charged cells have Kumagai and Oba's correction, and vertical levels that of Gake et al., both in our own code, with the film's dielectric constants from perturbation theory in r²SCAN, at Γ in one to three of its cells.", "known_error": "In our tests, mostly on vacancies, H and main-group guests in oxides and nitrides, a site's thermodynamic level in HSE06 moved by 0.05 eV in VASP at the same structures (root mean square), by 0.2 in a cell four times as large, and by 0.2 with 60% more starts, which moved a mean of six sites by 0.1. Most hardly moved, and a few by 1 eV or more. Those starts moved HSE06's vertical levels by 0.4 eV, and formation energies in both HSE06 and r²SCAN by 0.2, apart from two sites in Si₃N₄. Where we compared them, HSE06's gaps of such cells lay from about 1.5 eV under measured ones (SiO₂ and AlN) to about 1 over (Nb₂O₅), so whether a level near an edge is in a real film's gap isn't settled.", "check_against_measurements": "We found no measured level of an identified defect in an amorphous nitride. In HSE06, eleven vertical levels in amorphous oxides were 0.9 eV from measured absorption, photoemission and detrapping energies (root mean square), which misses our bar of 0.6, though an absorption also has the attraction that these leave out. The error in a change was 1.2 eV, against 2.1 for predicting none. HSE06's thermodynamic levels in two silicate glasses failed against redox potentials in melts: under 80% of pairs were in order, and changes were worse than predicting none. A melt compensates each charge and these cells don't, and the errors follow the defect's charge, by about 1 eV for each unit.", "definitions": "A level is the Fermi level at which two relaxed charges are equal in energy, whatever barrier lies between them. A vertical level keeps the atoms of its first charge, and has no attraction between electron and hole. Each method's edges are its own highest filled and lowest empty levels of the same cell with nothing added. They can be tail states, and they and the film's own traps can lie on the miscoordinated atoms that a fast quench leaves. U is the level at which a charge gains an electron less that at which it loses one. It is given only at sites where every carrier is on or beside the defect, and the spin on the Ru changes in both steps with no bond between anions made or broken, so its mean needn't be the difference of the mean levels. A carrier counts as spread if under about half of it lies in a sphere of 15 atoms' volume. So small a cell can't hold a shallow, hydrogen-like state. A state with no unpaired electron is spin-restricted. Each method has its own state of each charge, which is the lowest that it found, except that one with a spread carrier has to be 0.7 eV lower to count, and one with a carrier trapped elsewhere 0.5 eV. Charges that weren't tried can be lower, as the film itself can trap further carriers. A bond is any contact within 0.45 Å of the covalent radii's sum that no third atom bridges at over 80°. Formation energies have the Fermi level at the method's own valence edge, and exchange atoms with hcp Ru and hcp Hf. They leave out what the glass itself gained, where undoing the defect shows a gain. If the Ru held all the change, its formal valence would be the charge plus 4. An atom's spin or share is that in its Voronoi cell.", "charges_tried": ["+2", "+1", "0", "−1", "−2"], "site": "3 of 6", "place_angstrom": [1.34, 8.07, 3.59], "bonds_of_the_Hf_that_was_there_in_r2scan": "N at 2.05, O at 2.07, N at 2.16, O at 2.22, N at 2.26, O at 2.29 Å", "the_host_cells_atoms_by_number_of_bonds_in_r2scan": {"Hf": {"5": 3, "6": 10, "7": 6, "8": 1}, "N": {"3": 8, "4": 12}, "O": {"2": 19, "3": 29, "4": 2}, "Si": {"4": 20}}, "structure_before_relaxing_made_from_the_r2scan_host": {"lattice_angstrom": [[11.173, -0.176, -0.069], [-0.179, 10.905, -0.076], [-0.07, -0.076, 11.481]], "positions_angstrom": {"Hf1": [9.82, 8.28, 0.69], "Hf2": [6.39, 10.63, 3.7], "Hf3": [3.21, 0.43, 2.74], "Hf4": [1.79, 8.19, 10.33], "Hf5": [5.56, 7.29, 6.98], "Hf6": [5.02, 3.92, 2.46], "Hf7": [0.6, 6.17, 7.95], "Hf8": [10.5, 5.46, 2.31], "Hf9": [8.42, 5.91, 7.16], "Hf10": [3.77, 10.14, 5.66], "Hf11": [1.84, 3.45, 2.27], "Hf12": [9.34, 8.34, 8.86], "Hf13": [0.58, 10.73, 4.97], "Hf14": [7.4, 6.37, 3.82], "Hf15": [4.96, 10.08, 8.61], "Hf16": [9.96, 3.58, 8.81], "Hf17": [3.8, 6.68, 1.12], "Hf18": [6.39, 7.44, 10.22], "Hf19": [0.14, 4.32, 5.33], "N20": [3.0, 10.17, 9.88], "N21": [1.26, 10.11, 2.89], "N22": [10.41, 0.23, 6.31], "N23": [4.33, 10.01, 3.67], "N24": [6.77, 5.69, 5.77], "N25": [5.77, 7.52, 0.62], "N26": [3.21, 7.57, 2.92], "N27": [-0.15, 3.75, 3.24], "N28": [8.05, 8.77, 10.76], "N29": [10.16, 4.67, 6.95], "N30": [0.41, 4.94, 9.56], "N31": [5.6, 9.84, 10.6], "N32": [5.9, 3.23, 7.0], "N33": [0.13, 6.4, 4.53], "N34": [2.65, 0.86, 4.87], "N35": [6.21, 8.26, 3.45], "N36": [6.58, 3.26, 1.05], "N37": [10.32, 7.41, 7.2], "N38": [2.17, 6.42, 11.23], "N39": [5.38, 3.5, 9.83], "O40": [4.33, 7.89, 5.35], "O41": [5.39, 3.59, 4.41], "O42": [4.85, 5.0, 0.46], "O43": [5.8, 5.7, 2.91], "O44": [6.05, 0.85, 8.27], "O45": [3.55, 0.02, 7.58], "O46": [10.53, 1.79, 8.65], "O47": [4.35, 5.33, 6.32], "O48": [3.27, 4.53, 8.61], "O49": [7.12, 5.39, 10.91], "O50": [9.33, 2.32, 4.76], "O51": [8.28, 7.71, 2.04], "O52": [7.72, 0.86, 0.13], "O53": [3.26, 2.95, 6.56], "O54": [5.73, 0.74, 5.55], "O55": [3.17, 4.92, 2.18], "O56": [9.19, 3.77, 10.67], "O57": [1.89, 7.54, 8.53], "O58": [3.61, 2.39, 2.49], "O59": [2.57, 3.73, 10.94], "O60": [8.31, -0.14, 4.65], "O61": [9.6, 10.22, 8.66], "O62": [3.36, 8.66, 0.29], "O63": [2.17, 3.65, 4.31], "O64": [8.97, 2.17, 2.0], "O65": [6.62, 1.28, 2.65], "O66": [8.96, 6.23, 9.4], "O67": [0.69, 4.64, 0.92], "O68": [8.75, 5.17, 3.04], "O69": [10.76, 0.79, 3.36], "O70": [9.62, 6.13, 0.47], "O71": [10.89, 8.16, 10.39], "O72": [1.35, 1.44, 1.63], "O73": [0.79, 2.49, 5.97], "O74": [1.96, 9.22, 5.37], "O75": [1.73, 5.15, 6.59], "O76": [4.94, 7.91, 8.85], "O77": [6.12, 5.7, 8.39], "O78": [7.99, 1.48, 6.75], "O79": [5.44, 9.36, 6.83], "O80": [8.77, 7.02, 5.28], "O81": [7.54, 7.78, 7.85], "O82": [10.33, 10.18, 1.06], "O83": [6.92, 9.84, 1.54], "O84": [10.72, 8.76, 4.64], "O85": [3.07, 1.92, 9.27], "O86": [7.95, 4.03, 8.35], "O87": [1.12, 0.15, 8.35], "O88": [0.06, 7.61, 2.02], "O89": [4.17, 0.23, 1.01], "Si90": [2.61, 0.43, 8.86], "Si91": [5.66, 4.38, 5.75], "Si92": [6.31, 4.06, 8.46], "Si93": [2.3, 2.42, 5.38], "Si94": [6.02, 4.16, 11.29], "Si95": [10.72, 0.36, 7.96], "Si96": [0.38, 0.22, 2.14], "Si97": [9.03, 0.92, 5.64], "Si98": [1.39, 4.95, 10.96], "Si99": [10.34, 7.39, 5.42], "Si100": [8.78, 5.3, 10.76], "Si101": [3.14, 4.48, 7.02], "Si102": [9.96, 2.28, 3.25], "Si103": [7.15, 10.2, -0.09], "Si104": [4.07, 10.05, -0.21], "Si105": [6.72, 8.21, 1.81], "Si106": [4.5, 8.25, 3.76], "Si107": [7.47, 1.9, 1.4], "Si108": [3.61, 3.38, 9.73], "Si109": [6.37, 1.56, 6.84], "Ru110": [1.34, 8.07, 3.59]}}, "gap_in_hse06_ev": 4.3, "gap_in_r2scan_ev": 3.34, "levels": [{"charges": "+2/+1", "above_valence_edge_in_hse06_ev": 0.28, "below_conduction_edge_in_hse06_ev": 4.02, "above_valence_edge_in_r2scan_ev": -0.06}, {"charges": "+1/0", "above_valence_edge_in_hse06_ev": 1.12, "below_conduction_edge_in_hse06_ev": 3.18, "above_valence_edge_in_r2scan_ev": 0.73}, {"charges": "0/−1", "above_valence_edge_in_hse06_ev": 2.07, "below_conduction_edge_in_hse06_ev": 2.23, "above_valence_edge_in_r2scan_ev": 1.61}, {"charges": "−1/−2", "above_valence_edge_in_hse06_ev": 3.15, "below_conduction_edge_in_hse06_ev": 1.15, "above_valence_edge_in_r2scan_ev": 2.63}], "vertical_levels": [{"from_charge": "+2", "to_charge": "+1", "above_valence_edge_in_hse06_ev": 1.26, "below_conduction_edge_in_hse06_ev": 3.04}, {"from_charge": "+1", "to_charge": "0", "above_valence_edge_in_hse06_ev": 2.1, "below_conduction_edge_in_hse06_ev": 2.2}, {"from_charge": "0", "to_charge": "+1", "above_valence_edge_in_hse06_ev": 0.31, "below_conduction_edge_in_hse06_ev": 3.99}, {"from_charge": "0", "to_charge": "−1", "above_valence_edge_in_hse06_ev": 2.93, "below_conduction_edge_in_hse06_ev": 1.37}, {"from_charge": "−1", "to_charge": "0", "above_valence_edge_in_hse06_ev": 1.23, "below_conduction_edge_in_hse06_ev": 3.07}, {"from_charge": "−1", "to_charge": "−2", "above_valence_edge_in_hse06_ev": 3.96, "below_conduction_edge_in_hse06_ev": 0.35}, {"from_charge": "−2", "to_charge": "−1", "above_valence_edge_in_hse06_ev": 2.32, "below_conduction_edge_in_hse06_ev": 1.98}], "u_by_charge_in_hse06_ev": {"+1": 0.84, "0": 0.95, "−1": 1.08}, "states_in_hse06": [{"charge": "+2", "unpaired_electrons": 2, "carriers": "on or beside the defect", "lowest_of_the_charges_tried_at_fermi_levels": "below 0.28 eV", "formation_energy_in_r2scan_ev": 7.09, "correction_included_in_hse06_ev": 0.31, "bonds_of_the_added_Ru": "N at 1.80, N at 1.97, N at 2.04, O at 2.07, O at 2.08, O at 2.19 Å", "atoms_with_most_spin": [{"atom": "Ru110", "spin": 1.17}, {"atom": "N33", "spin": 0.53, "from_the_added_atom_angstrom": 2.0, "bonds": "Si at 1.81, Ru at 1.97, Hf at 2.51 Å"}], "other_minima": [{"uncorrected_energy_over_this_in_hse06_ev": 0.15, "unpaired_electrons": 0}], "unpaired_electrons_tried_in_either_method": [0, 2], "starts": {"HSE06": 2, "r²SCAN": 18}, "largest_force_ev_per_angstrom": 0.033, "relaxed_positions_of_atoms_that_moved_over_0.15_angstrom": {"Hf8": [10.52, 5.39, 2.09], "N26": [2.88, 7.64, 3.07], "N33": [0.41, 6.71, 4.73], "O68": [8.89, 5.21, 3.09], "O88": [0.03, 7.51, 2.15], "Si99": [10.36, 7.56, 5.52]}}, {"charge": "+1", "unpaired_electrons": 1, "carriers": "on or beside the defect", "lowest_of_the_charges_tried_at_fermi_levels": "above 0.28 eV and below 1.12 eV", "formation_energy_in_r2scan_ev": 7.03, "correction_included_in_hse06_ev": 0.03, "bonds_of_the_added_Ru": "N at 1.79, O at 2.01, N at 2.04, N at 2.18, O at 2.19, O at 2.19 Å", "atoms_with_most_spin": [{"atom": "Ru110", "spin": 0.79}], "other_minima": [{"uncorrected_energy_over_this_in_hse06_ev": 0.13, "unpaired_electrons": 3}], "unpaired_electrons_tried_in_either_method": [1, 3], "starts": {"HSE06": 2, "r²SCAN": 18}, "largest_force_ev_per_angstrom": 0.063, "relaxed_positions_of_atoms_that_moved_over_0.15_angstrom": {"N26": [2.93, 7.66, 3.01]}}, {"charge": "0", "unpaired_electrons": 2, "carriers": "on or beside the defect", "lowest_of_the_charges_tried_at_fermi_levels": "above 1.12 eV and below 2.07 eV", "formation_energy_in_r2scan_ev": 7.76, "bonds_of_the_added_Ru": "N at 1.94, O at 2.00, N at 2.07, O at 2.12, O at 2.22, N at 2.30 Å", "atoms_with_most_spin": [{"atom": "Ru110", "spin": 1.29}, {"atom": "N26", "spin": 0.43, "from_the_added_atom_angstrom": 1.9, "bonds": "Si at 1.74, Ru at 1.94, Hf at 2.19 Å"}], "other_minima": [{"uncorrected_energy_over_this_in_hse06_ev": 0.16, "unpaired_electrons": 0}, {"uncorrected_energy_over_this_in_hse06_ev": 0.65, "unpaired_electrons": 4}], "unpaired_electrons_tried_in_either_method": [0, 2, 4], "starts": {"HSE06": 3, "r²SCAN": 12}, "largest_force_ev_per_angstrom": 0.028, "relaxed_positions_of_atoms_that_moved_over_0.15_angstrom": {"N26": [3.02, 7.64, 2.96]}}, {"charge": "−1", "unpaired_electrons": 1, "carriers": "on or beside the defect", "lowest_of_the_charges_tried_at_fermi_levels": "above 2.07 eV and below 3.15 eV", "formation_energy_in_r2scan_ev": 9.38, "correction_included_in_hse06_ev": 0.25, "bonds_of_the_added_Ru": "N at 2.06, N at 2.07, O at 2.08, O at 2.14, O at 2.27, N at 2.31 Å", "atoms_with_most_spin": [{"atom": "Ru110", "spin": 0.73}, {"atom": "N26", "spin": 0.15, "from_the_added_atom_angstrom": 2.1, "bonds": "Si at 1.69, Ru at 2.06, Hf at 2.07 Å"}], "other_minima": [{"uncorrected_energy_over_this_in_hse06_ev": 0.26, "unpaired_electrons": 3}, {"uncorrected_energy_over_this_in_hse06_ev": 1.0, "unpaired_electrons": 5}], "unpaired_electrons_tried_in_either_method": [1, 3, 5], "starts": {"HSE06": 3, "r²SCAN": 18}, "largest_force_ev_per_angstrom": 0.025}, {"charge": "−2", "unpaired_electrons": 0, "carriers": "on or beside the defect", "lowest_of_the_charges_tried_at_fermi_levels": "above 3.15 eV", "formation_energy_in_r2scan_ev": 12.0, "correction_included_in_hse06_ev": 0.78, "bonds_of_the_added_Ru": "O at 2.09, N at 2.12, O at 2.14, N at 2.23, O at 2.30, N at 2.39 Å", "other_minima": [{"uncorrected_energy_over_this_in_hse06_ev": 0.27, "unpaired_electrons": 2}, {"uncorrected_energy_over_this_in_hse06_ev": 0.27, "unpaired_electrons": 4}], "unpaired_electrons_tried_in_either_method": [0, 2, 4], "starts": {"HSE06": 3, "r²SCAN": 16}, "largest_force_ev_per_angstrom": 0.042, "relaxed_positions_of_atoms_that_moved_over_0.15_angstrom": {"Hf13": [0.62, 10.52, 4.86], "O73": [0.82, 2.57, 6.17], "O74": [1.94, 9.2, 5.58], "O84": [10.6, 8.68, 4.55], "Ru110": [1.21, 8.2, 3.64]}}]}